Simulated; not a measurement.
{"material": "Ni(001) on Ti-ended Ti₂AlC(0001) (211 MAX structure)", "family": "metal films on ceramics with which they would react", "design": {"metal": "Ni(001)", "substrate": "Ti2AlC(0001):Ti"}, "interface": "Ni(001) on Ti-ended Ti₂AlC(0001) (211 MAX structure)", "metal_structure": "fcc", "model": "A clean film on a clean face, at 0 K. It is strained to a common cell with at least six of its atoms to a layer, and never to a smaller one or a multiple of that, even where the two lattices match, so it usually meets the face at many different sites. The work of adhesion is the work to part them, or twice the metal's surface energy if that is less. The contact angle follows from it by the Young–Dupré equation.", "method": "r²SCAN+rVV10 with PAW at 450 eV, in the DFT code. The learned potential PET-MAD searched for the face's reconstruction and the film's placing, and DFT relaxed the lowest that it found, with the ceramic's lower half held and the film's outer layers rigid. There is no dipole correction. Each material's crystal and surface energy, and an insulator's band edges, were calculated once beforehand, and aren't among this design's timed runs.", "check_against_measurements": {"summary": "This method failed its check. On 45 pairs that would react, changes in the work of adhesion were 1.3 J/m² from those of liquid drops, mostly read at second hand, where 0.45 was allowed and predicting none gives 0.94. Under half of the large changes had the right sign. The drops' works were divided by 0.78, for temperature. A real drop lies on the products of its reaction, while this film lies on the unreacted crystal. The angle was not scored, and the height and any barrier are unchecked.", "properties": {}}, "known_limit": "The work to part is the strained film's, while the metal's surface energy is the unstrained one. The contact angle, the cap on the work of adhesion and any interface energy therefore mix the two, and may be biased where the strain changes the film's area by over 5%, as it does in this cell. The size of that bias wasn't calculated.", "warnings": ["This face's ending names its highest atoms, or an ionic crystal's highest cation, which needn't make up its whole outer plane.", "The pair was screened for reactions by a potential with no spin, which can miss this metal's."], "work_of_adhesion_J_per_m2": 5.33, "work_to_part_J_per_m2": 5.33, "work_to_part_before_sides_relax_J_per_m2": 5.47, "work_to_part_by_PET_MAD_J_per_m2": 5.13, "given_back_as_sides_relax_J_per_m2": {"film": 0.09, "ceramic": 0.05}, "contact_angle_degrees": 34, "metal_surface_energy_J_per_m2": 2.91, "ceramic_surface_energy_mean_of_both_faces_J_per_m2": 2.33, "first_layer_above_highest_ceramic_atom_angstrom": 2.11, "first_layer_to_nearest_ceramic_atom": {"Ni–Al": {"least_angstrom": 6.79, "mean_angstrom": 6.82, "film_atoms": 16, "film_atoms_near_the_least": 16, "near_means_within_angstrom": 0.35}, "Ni–Ti": {"least_angstrom": 2.32, "mean_angstrom": 2.45, "film_atoms": 16, "film_atoms_near_the_least": 16, "near_means_within_angstrom": 0.35}, "Ni–C": {"least_angstrom": 3.26, "mean_angstrom": 3.48, "film_atoms": 16, "film_atoms_near_the_least": 13, "near_means_within_angstrom": 0.35}}, "in_the_top_angstrom_of_a_cell_of_the_bare_face": "1 Ti", "area_angstrom2": 88.6, "film_principal_strains": [-0.0244, -0.0554], "angle_as_laid_between_film_shortest_in_plane_bond_and_face_shortest_repeat_degrees": 4.0, "k_mesh": [5, 2, 1], "crystals": ["Ti₂AlC is indexed in P63/mmc, with a = 3.049 Å, c = 13.687 Å, as DFT relaxed it. It started from the Materials Project's entry mp-12990, which PET-MAD relaxed first."], "structure_relaxed_by_PET_MAD": {"cell_angstrom": [[-4.574, 2.641, 0.0], [-6.099, -15.845, 0.0], [0.0, 0.0, 29.885]], "elements": ["Al", "Al", "Al", "Al", "Al", "Al", "Al", "Al", "Al", "Al", "Al", "Ti", "Ti", "Ti", "Ti", "Ti", "Ti", "Ti", "Ti", "Ti", "Ti", "Ti", "C", "C", "C", "C", "C", "C", "C", "C", "C", "C", "C", "Ti", "Ti", "Ti", "Ti", "Ti", "Ti", "Ti", "Ti", "Ti", "Ti", "Ti", "Al", "Al", "Al", "Al", "Al", "Al", "Al", "Al", "Al", "Al", "Al", "Ti", "Ti", "Ti", "Ti", "Ti", "Ti", "Ti", "Ti", "Ti", "Ti", "Ti", "C", "C", "C", "C", "C", "C", "C", "C", "C", "C", "C", "Ti", "Ti", "Ti", "Ti", "Ti", "Ti", "Ti", "Ti", "Ti", "Ti", "Ti", "Ni", "Ni", "Ni", "Ni", "Ni", "Ni", "Ni", "Ni", "Ni", "Ni", "Ni", "Ni", "Ni", "Ni", "Ni", "Ni", "Ni", "Ni", "Ni", "Ni", "Ni", "Ni", "Ni", "Ni", "Ni", "Ni", "Ni", "Ni", "Ni", "Ni", "Ni", "Ni", "Ni", "Ni", "Ni", "Ni", "Ni", "Ni", "Ni", "Ni", "Ni", "Ni", "Ni", "Ni", "Ni", "Ni", "Ni", "Ni", "Ni", "Ni", "Ni", "Ni", "Ni", "Ni", "Ni", "Ni", "Ni", "Ni", "Ni", "Ni", "Ni", "Ni", "Ni", "Ni"], "positions_angstrom": [[-6.099, -14.085, 5.5], [-4.574, -11.444, 5.5], [-7.624, -11.444, 5.5], [-7.624, -6.162, 5.5], [-6.099, -8.803, 5.5], [-6.099, -3.521, 5.5], [-4.574, -6.162, 5.5], [-4.574, -0.88, 5.5], [-3.05, -3.521, 5.5], [-3.05, 1.76, 5.5], [-1.525, -0.88, 5.5], [-9.149, -12.324, 7.73], [-7.624, -9.683, 7.73], [-6.099, -12.324, 7.73], [-6.099, -7.042, 7.73], [-4.575, -9.683, 7.73], [-4.575, -4.402, 7.73], [-3.05, -7.042, 7.73], [-3.05, -1.761, 7.73], [-6.099, -1.761, 7.73], [-1.525, 0.88, 7.73], [-4.575, 0.88, 7.73], [-7.624, -13.205, 8.892], [-6.099, -10.564, 8.892], [-9.149, -10.564, 8.892], [-4.574, -7.923, 8.892], [-7.624, -7.923, 8.892], [-3.05, -5.282, 8.892], [-6.099, -5.282, 8.892], [-1.525, -2.641, 8.892], [-4.574, -2.641, 8.892], [-0.0, -0.0, 8.892], [-3.05, -0.0, 8.892], [-6.099, -14.085, 10.03], [-4.574, -11.444, 10.03], [-7.624, -11.444, 10.03], [-7.624, -6.162, 10.03], [-6.099, -8.803, 10.03], [-6.099, -3.521, 10.03], [-4.574, -6.162, 10.03], [-4.574, -0.88, 10.03], [-3.049, -3.521, 10.03], [-3.049, 1.76, 10.03], [-1.525, -0.88, 10.03], [-9.164, -12.324, 12.305], [-7.626, -9.677, 12.29], [-6.108, -12.323, 12.294], [-6.092, -7.042, 12.293], [-4.574, -9.678, 12.29], [-4.56, -4.398, 12.313], [-3.034, -7.044, 12.301], [-3.052, -1.763, 12.327], [-6.094, -1.758, 12.323], [-1.539, 0.881, 12.316], [-4.583, 0.878, 12.324], [-6.124, -14.065, 14.579], [-4.574, -11.435, 14.55], [-7.635, -11.429, 14.562], [-7.62, -6.181, 14.557], [-6.1, -8.805, 14.55], [-6.071, -3.542, 14.592], [-4.549, -6.188, 14.571], [-4.574, -0.887, 14.632], [-3.039, -3.535, 14.619], [-9.164, -14.069, 14.599], [-1.53, -0.875, 14.622], [-7.638, -13.152, 15.727], [-6.106, -10.554, 15.677], [-9.149, -10.535, 15.689], [-4.564, -7.947, 15.705], [-7.635, -7.928, 15.697], [-3.036, -5.334, 15.732], [-6.079, -5.331, 15.697], [-1.517, -2.652, 15.786], [-4.564, -2.67, 15.786], [-0.02, 0.038, 15.742], [-3.051, 0.008, 15.756], [-9.177, -12.26, 16.892], [-7.61, -9.671, 16.904], [-6.068, -12.289, 16.884], [-6.101, -7.104, 16.873], [-4.609, -9.699, 16.895], [-4.575, -4.479, 16.933], [-3.007, -7.124, 16.9], [-3.036, -1.762, 16.938], [-6.127, -1.813, 16.932], [-1.553, 0.967, 16.93], [-4.555, 0.937, 16.934], [-7.808, 0.822, 19.216], [-5.474, 0.634, 19.083], [-7.607, 3.077, 18.994], [-7.93, -1.432, 18.999], [-5.552, -1.631, 19.156], [-8.236, -3.728, 19.034], [-10.421, -1.248, 18.966], [-10.738, -5.938, 18.929], [-8.337, -6.07, 18.97], [-10.566, -3.559, 19.043], [-10.952, -8.261, 18.962], [-8.571, -8.43, 18.952], [-11.127, -10.635, 19.008], [-13.329, -8.124, 18.964], [-11.264, -12.942, 19.017], [-13.476, -10.482, 19.049], [-8.886, 2.082, 20.888], [-6.484, 1.908, 20.858], [-4.1, 1.72, 20.837], [-9.101, -0.27, 20.867], [-6.702, -0.423, 20.896], [-9.296, -2.538, 20.83], [-6.918, -2.722, 20.835], [-11.86, -4.705, 20.778], [-9.476, -4.867, 20.796], [-7.098, -5.018, 20.827], [-12.031, -7.015, 20.8], [-9.662, -7.179, 20.79], [-12.21, -9.332, 20.789], [-9.829, -9.494, 20.788], [-12.394, -11.657, 20.839], [-10.019, -11.814, 20.817], [-7.795, 0.823, 22.652], [-5.413, 0.658, 22.652], [-7.604, 3.134, 22.652], [-7.986, -1.488, 22.652], [-5.603, -1.653, 22.652], [-8.176, -3.798, 22.652], [-10.368, -1.322, 22.652], [-10.749, -5.944, 22.652], [-8.367, -6.109, 22.652], [-10.559, -3.633, 22.652], [-10.94, -8.255, 22.652], [-8.557, -8.42, 22.652], [-11.13, -10.566, 22.652], [-13.322, -8.09, 22.652], [-11.321, -12.876, 22.652], [-13.513, -10.4, 22.652], [-8.891, 2.061, 24.386], [-6.509, 1.896, 24.386], [-4.126, 1.731, 24.386], [-9.082, -0.25, 24.386], [-6.699, -0.415, 24.386], [-9.272, -2.56, 24.386], [-6.89, -2.725, 24.386], [-11.845, -4.706, 24.386], [-9.463, -4.871, 24.386], [-7.08, -5.036, 24.386], [-12.036, -7.017, 24.386], [-9.653, -7.182, 24.386], [-12.226, -9.328, 24.386], [-9.844, -9.493, 24.386], [-12.417, -11.638, 24.386], [-10.034, -11.803, 24.386]]}, "structure_relaxed_by_DFT": {"cell_angstrom": [[-4.574, 2.641, 0.0], [-6.099, -15.845, 0.0], [0.0, 0.0, 29.885]], "elements": ["Al", "Al", "Al", "Al", "Al", "Al", "Al", "Al", "Al", "Al", "Al", "Ti", "Ti", "Ti", "Ti", "Ti", "Ti", "Ti", "Ti", "Ti", "Ti", "Ti", "C", "C", "C", "C", "C", "C", "C", "C", "C", "C", "C", "Ti", "Ti", "Ti", "Ti", "Ti", "Ti", "Ti", "Ti", "Ti", "Ti", "Ti", "Al", "Al", "Al", "Al", "Al", "Al", "Al", "Al", "Al", "Al", "Al", "Ti", "Ti", "Ti", "Ti", "Ti", "Ti", "Ti", "Ti", "Ti", "Ti", "Ti", "C", "C", "C", "C", "C", "C", "C", "C", "C", "C", "C", "Ti", "Ti", "Ti", "Ti", "Ti", "Ti", "Ti", "Ti", "Ti", "Ti", "Ti", "Ni", "Ni", "Ni", "Ni", "Ni", "Ni", "Ni", "Ni", "Ni", "Ni", "Ni", "Ni", "Ni", "Ni", "Ni", "Ni", "Ni", "Ni", "Ni", "Ni", "Ni", "Ni", "Ni", "Ni", "Ni", "Ni", "Ni", "Ni", "Ni", "Ni", "Ni", "Ni", "Ni", "Ni", "Ni", "Ni", "Ni", "Ni", "Ni", "Ni", "Ni", "Ni", "Ni", "Ni", "Ni", "Ni", "Ni", "Ni", "Ni", "Ni", "Ni", "Ni", "Ni", "Ni", "Ni", "Ni", "Ni", "Ni", "Ni", "Ni", "Ni", "Ni", "Ni", "Ni"], "positions_angstrom": [[-6.099, -14.085, 5.5], [-4.574, -11.444, 5.5], [-7.624, -11.444, 5.5], [-7.624, -6.162, 5.5], [-6.099, -8.803, 5.5], [-6.099, -3.521, 5.5], [-4.574, -6.162, 5.5], [-4.574, -0.88, 5.5], [-3.05, -3.521, 5.5], [-3.05, 1.76, 5.5], [-1.525, -0.88, 5.5], [-9.149, -12.324, 7.73], [-7.624, -9.683, 7.73], [-6.099, -12.324, 7.73], [-6.099, -7.042, 7.73], [-4.575, -9.683, 7.73], [-4.575, -4.402, 7.73], [-3.05, -7.042, 7.73], [-3.05, -1.761, 7.73], [-6.099, -1.761, 7.73], [-1.525, 0.88, 7.73], [-4.575, 0.88, 7.73], [-7.624, -13.205, 8.892], [-6.099, -10.564, 8.892], [-9.149, -10.564, 8.892], [-4.574, -7.923, 8.892], [-7.624, -7.923, 8.892], [-3.05, -5.282, 8.892], [-6.099, -5.282, 8.892], [-1.525, -2.641, 8.892], [-4.574, -2.641, 8.892], [-0.0, -0.0, 8.892], [-3.05, -0.0, 8.892], [-6.099, -14.085, 10.03], [-4.574, -11.444, 10.03], [-7.624, -11.444, 10.03], [-7.624, -6.162, 10.03], [-6.099, -8.803, 10.03], [-6.099, -3.521, 10.03], [-4.574, -6.162, 10.03], [-4.574, -0.88, 10.03], [-3.049, -3.521, 10.03], [-3.049, 1.76, 10.03], [-1.525, -0.88, 10.03], [-9.16, -12.325, 12.31], [-7.624, -9.68, 12.296], [-6.106, -12.324, 12.301], [-6.092, -7.044, 12.3], [-4.572, -9.68, 12.296], [-4.563, -4.401, 12.315], [-3.036, -7.046, 12.306], [-3.056, -1.765, 12.33], [-6.096, -1.76, 12.325], [-1.536, 0.88, 12.318], [-4.584, 0.876, 12.326], [-6.12, -14.067, 14.572], [-4.573, -11.439, 14.547], [-7.633, -11.433, 14.559], [-7.622, -6.182, 14.555], [-6.1, -8.808, 14.547], [-6.081, -3.536, 14.582], [-4.558, -6.187, 14.567], [-4.58, -0.883, 14.62], [-3.049, -3.528, 14.606], [-9.16, -14.067, 14.588], [-1.532, -0.871, 14.607], [-7.634, -13.158, 15.729], [-6.106, -10.555, 15.68], [-9.145, -10.536, 15.692], [-4.564, -7.947, 15.706], [-7.635, -7.929, 15.699], [-3.048, -5.326, 15.726], [-6.083, -5.325, 15.698], [-1.522, -2.645, 15.773], [-4.576, -2.662, 15.775], [-0.021, 0.037, 15.734], [-3.054, 0.011, 15.748], [-9.178, -12.265, 16.886], [-7.608, -9.672, 16.897], [-6.065, -12.292, 16.88], [-6.104, -7.103, 16.874], [-4.609, -9.702, 16.891], [-4.583, -4.467, 16.912], [-3.011, -7.119, 16.893], [-3.041, -1.763, 16.92], [-6.143, -1.803, 16.914], [-1.549, 0.958, 16.913], [-4.553, 0.934, 16.913], [-7.81, 0.818, 19.232], [-5.481, 0.631, 19.073], [-7.614, 3.072, 18.98], [-7.929, -1.432, 18.996], [-5.551, -1.634, 19.162], [-8.233, -3.721, 19.044], [-10.41, -1.251, 18.971], [-10.737, -5.927, 18.939], [-8.344, -6.062, 18.984], [-10.572, -3.555, 19.064], [-10.948, -8.254, 18.97], [-8.559, -8.421, 18.967], [-11.131, -10.625, 19.02], [-13.331, -8.122, 18.967], [-11.267, -12.939, 19.018], [-13.473, -10.482, 19.06], [-8.887, 2.082, 20.894], [-6.485, 1.905, 20.863], [-4.1, 1.715, 20.844], [-9.095, -0.266, 20.879], [-6.698, -0.423, 20.902], [-9.296, -2.534, 20.848], [-6.915, -2.718, 20.846], [-11.859, -4.702, 20.795], [-9.472, -4.865, 20.809], [-7.097, -5.013, 20.841], [-12.03, -7.015, 20.815], [-9.665, -7.178, 20.806], [-12.212, -9.332, 20.8], [-9.827, -9.496, 20.8], [-12.395, -11.662, 20.85], [-10.021, -11.816, 20.824], [-7.794, 0.824, 22.661], [-5.412, 0.659, 22.661], [-7.604, 3.135, 22.661], [-7.985, -1.487, 22.661], [-5.603, -1.652, 22.661], [-8.176, -3.798, 22.661], [-10.367, -1.322, 22.661], [-10.749, -5.943, 22.661], [-8.366, -6.108, 22.661], [-10.558, -3.632, 22.661], [-10.939, -8.254, 22.661], [-8.557, -8.419, 22.661], [-11.13, -10.565, 22.661], [-13.322, -8.089, 22.661], [-11.32, -12.876, 22.661], [-13.512, -10.4, 22.661], [-8.89, 2.062, 24.394], [-6.508, 1.897, 24.394], [-4.126, 1.732, 24.394], [-9.081, -0.249, 24.394], [-6.699, -0.414, 24.394], [-9.272, -2.56, 24.394], [-6.889, -2.725, 24.394], [-11.844, -4.705, 24.394], [-9.462, -4.87, 24.394], [-7.08, -5.035, 24.394], [-12.035, -7.016, 24.394], [-9.653, -7.181, 24.394], [-12.226, -9.327, 24.394], [-9.843, -9.492, 24.394], [-12.416, -11.638, 24.394], [-10.034, -11.803, 24.394]]}, "notes_on_the_results": {"warnings": ["The ceramic itself would cleave for less than the work of adhesion, at 4.66 J/m².", "By PET-MAD's energies of known phases, these two would react, by 0.31 eV an atom. This is their contact before any new phase has grown."]}, "run_times": ["search of a film's placings with PET-MAD (152 atoms): 46 s on 16 vCPUs (Intel Xeon).", "r²SCAN+rVV10 relaxation of a slab (152 atoms): 320 s on 60 vCPUs (AMD EPYC).", "r²SCAN+rVV10 relaxation of a slab, 4 runs (64 to 88 atoms): 87 to 1,363 s each on 16 vCPUs (Intel Xeon)."]}